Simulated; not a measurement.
{"material": "amorphous Al₀.₉Hf₀.₁O₁.₅₅ on monolayer WS₂", "family": "amorphous insulators on monolayer channels", "design": {"channel": "WS2", "host": "Al", "guest": "Hf", "share": 0.1, "nitrogen": 0}, "what": "one periodic stack of amorphous Al₀.₉Hf₀.₁O₁.₅₅ and monolayer WS₂, with two interfaces", "formula": "Al46Hf5W12H8O83S24", "method": "A stack is periodic, with one perfect trigonal prismatic sheet of 12 formula units between the two faces of a film of the insulator. The film was melted and quenched alone by the learned potential PET-MAD, with every mass set to 25 u, and four hydrogens on each face, which extra anions balance (two H₂O in an oxide). Restraints kept it within 21 Å, the anions apart, and each hydrogen on an anion near its face. That potential, with D3's dispersion, laid the sheet on the film and set the stack's height. Then r²SCAN+rVV10 relaxed its atoms for up to about eight steps at Γ, and r²SCAN at one other k-point lined up the sheet and the film's middle by the potentials at their atoms. The insulator's edges are medians over 6 cells of the glass alone, which PET-MAD quenched and r²SCAN relaxed. They are from PBE0 with 1/ε∞ of exact exchange, in one snapshot of PET-MAD's zero-point and 300 K vibrations. The sheet is cut from the 2H crystal, as r²SCAN+rVV10 relaxes that. Its edges are the free sheet's in HSE06, each moved as spin–orbit coupling moves r²SCAN's. The code is our DFT code, but for the crystal, the spin–orbit shifts and the glass's ε∞, which are VASP's.", "check_against_measurements": {"summary": "This method failed its check, against 20 barriers for holes by photoemission on MoS₂ and WS₂ of one or more layers. A change of insulator was 1.31 eV off (root mean square), where 0.5 was allowed and predicting no change gives 1.28. The values were 1.0 eV off, and the worst, one each of TiO₂ and ZnO, 2.5 eV. Three changes of channel on silica were 0.95 eV off, against 0.57. Six conduction edges by internal photoemission were from 0.4 eV too low to 1.4 eV too high. These figures are from before hydrogen was tethered to the anions in the melt. The channel's gap, which the barrier for electrons subtracts, is unchecked, as are the density, the permittivity and the bonds.", "properties": {}}, "caveats": ["The barriers rest on the dipoles of the film's faces, which the potential and the assumed amount of hydrogen set, and the standard errors leave that out. The potential feels no long-range field, and nothing keeps a film unpolarised. So a stack's barriers are for the film's middle, between faces whose own can differ by 2 eV. An insulator that is grown on a sheet may meet it quite differently, and its screening of the sheet's gap isn't included.", "A stack has a gap if r²SCAN gives it over 0.3 eV at its one k-point. The others are averaged in, and the mean is unsound if they are the majority.", "By our own rule, a cell is partly crystallised if its cations' strongest Bragg peak is over half a perfect crystal's. Glassy ones have 0.15 to 0.4 of it, and some lie between.", "The hybrid's gaps of these glasses can miss those of real films by about 2 eV either way. Silica's is 9.9 eV against a measured 8.9 (Afanas'ev and Stesmans, 2000).", "The quick quench leaves defects in some films, such as molecules of water, or silicon with under four anions."], "against_photoemission": "This very pair wasn't compared. In the check's Al₂O₃ on monolayer WS₂, the barrier for holes is 0.32 eV above one group's measured value. This design may miss by another amount.", "this_stack": {"electron_barrier_ev": 1.825, "hole_barrier_ev": 3.192, "r2scan_gap_at_one_k_point_ev": 2.448}, "mean_of_all_stacks": {"electron_barrier_ev": 1.813, "hole_barrier_ev": 3.204, "percent_with_a_gap": 100.0}, "partly_crystallised": false, "strongest_bragg_peak_of_the_cations": 0.216, "closest_pair_across_without_hydrogen": {"atoms": "S–O", "angstrom": 2.87}, "hydrogens_on_no_anion": 0, "oxygens_with_two_or_more_hydrogens": 0, "quench_ps": 14.7, "structure_from_learned_potential": {"lattice_angstrom": [[10.97, 0.0, 0.0], [-5.485, 9.5, 0.0], [0.0, 0.0, 25.101]], "sites_fractional": [["W", 0.174, 0.6953, 0.0553], ["S", 0.8402, 0.3606, 0.9933], ["S", 0.8416, 0.363, 0.1182], ["W", 0.3406, 0.0284, 0.0559], ["S", 0.0079, 0.6956, 0.9929], ["S", 0.0079, 0.6955, 0.1177], ["W", 0.1746, 0.1954, 0.0553], ["S", 0.8412, 0.8621, 0.9935], ["S", 0.8405, 0.8607, 0.1179], ["W", 0.3405, 0.5278, 0.0556], ["S", 0.0069, 0.1947, 0.9934], ["S", 0.0085, 0.1959, 0.1179], ["W", 0.5079, 0.8628, 0.0551], ["S", 0.1744, 0.5286, 0.9932], ["S", 0.1749, 0.5293, 0.1176], ["W", 0.5078, 0.3632, 0.0561], ["S", 0.1751, 0.0286, 0.9931], ["S", 0.1746, 0.029, 0.1177], ["W", 0.6749, 0.6948, 0.0553], ["S", 0.3419, 0.3627, 0.993], ["S", 0.3407, 0.3622, 0.1177], ["W", 0.8418, 0.0284, 0.0561], ["S", 0.5074, 0.6947, 0.9935], ["S", 0.5075, 0.6965, 0.1165], ["W", 0.6751, 0.196, 0.0565], ["S", 0.3414, 0.8625, 0.9932], ["S", 0.3414, 0.8617, 0.1174], ["W", 0.8418, 0.5287, 0.0553], ["S", 0.5085, 0.197, 0.9949], ["S", 0.5071, 0.1957, 0.1184], ["W", 0.0079, 0.8617, 0.0555], ["S", 0.6745, 0.528, 0.9931], ["S", 0.6754, 0.5292, 0.1174], ["W", 0.0076, 0.362, 0.0557], ["S", 0.6765, 0.0306, 0.9947], ["S", 0.6741, 0.028, 0.118], ["O", 0.2618, 0.5143, 0.5955], ["O", 0.8325, 0.0239, 0.4428], ["Hf", 0.717, 0.1127, 0.4785], ["O", 0.5596, 0.7266, 0.409], ["Al", 0.9205, 0.8572, 0.6726], ["Al", 0.4054, 0.111, 0.4625], ["Al", 0.8926, 0.4216, 0.8186], ["O", 0.555, 0.5511, 0.8684], ["O", 0.0908, 0.2545, 0.4586], ["Al", 0.2758, 0.3122, 0.4399], ["Al", 0.8196, 0.1193, 0.7963], ["Al", 0.9232, 0.891, 0.8056], ["O", 0.8742, 0.0156, 0.8331], ["O", 0.2888, 0.2354, 0.6048], ["Al", 0.65, 0.369, 0.7566], ["O", 0.0295, 0.5575, 0.5729], ["Al", 0.7115, 0.6711, 0.5799], ["Al", 0.4366, 0.6382, 0.6239], ["O", 0.6137, 0.2956, 0.3693], ["O", 0.8988, 0.8789, 0.7394], ["Al", 0.6754, 0.6762, 0.3767], ["Hf", 0.436, 0.9289, 0.3504], ["O", 0.0432, 0.9882, 0.452], ["Al", 0.4158, 0.3816, 0.5679], ["O", 0.9565, 0.7072, 0.678], ["O", 0.7312, 0.4664, 0.4878], ["Al", 0.417, 0.6159, 0.361], ["O", 0.6492, 0.5327, 0.4137], ["Al", 0.7291, 0.0113, 0.3309], ["Al", 0.3993, 0.1259, 0.5808], ["O", 0.805, 0.2005, 0.3157], ["Al", 0.4128, 0.8391, 0.5338], ["O", 0.1714, 0.3617, 0.6933], ["O", 0.8494, 0.2937, 0.4275], ["O", 0.5801, 0.2174, 0.7154], ["O", 0.3328, 0.9543, 0.7539], ["O", 0.3565, 0.4519, 0.7828], ["O", 0.8391, 0.5161, 0.8572], ["Al", 0.6213, 0.1605, 0.8417], ["Al", 0.9129, 0.9501, 0.4019], ["O", 0.6549, 0.8735, 0.8941], ["O", 0.0742, 0.6913, 0.7812], ["Al", 0.3892, 0.1001, 0.7116], ["O", 0.587, 0.197, 0.4681], ["O", 0.8357, 0.4462, 0.7527], ["O", 0.5315, 0.9442, 0.6979], ["O", 0.5891, 0.2908, 0.8186], ["O", 0.3878, 0.0511, 0.6451], ["O", 0.2378, 0.7982, 0.5132], ["O", 0.4533, 0.8007, 0.6022], ["Al", 0.5087, 0.9742, 0.6276], ["O", 0.0665, 0.4505, 0.8062], ["O", 0.3863, 0.0402, 0.3049], ["Al", 0.1016, 0.1534, 0.6028], ["O", 0.0426, 0.8208, 0.5846], ["Hf", 0.4494, 0.8422, 0.7665], ["O", 0.7069, 0.7139, 0.5078], ["O", 0.121, 0.5036, 0.4804], ["O", 0.0163, 0.2647, 0.6078], ["O", 0.3262, 0.3895, 0.5094], ["O", 0.4273, 0.3305, 0.2912], ["O", 0.3005, 0.8074, 0.8351], ["Hf", 0.1043, 0.9038, 0.5148], ["O", 0.5599, 0.7403, 0.7907], ["O", 0.099, 0.217, 0.7776], ["Hf", 0.395, 0.1972, 0.3462], ["O", 0.5691, 0.9111, 0.4906], ["Al", 0.6109, 0.3654, 0.4357], ["O", 0.6332, 0.5214, 0.7666], ["O", 0.8414, 0.1701, 0.7312], ["Al", 0.1954, 0.866, 0.7999], ["O", 0.4054, 0.6717, 0.5091], ["O", 0.5234, 0.5477, 0.2101], ["O", 0.8538, 0.9645, 0.3398], ["O", 0.8118, 0.2443, 0.8396], ["O", 0.6976, 0.1157, 0.6339], ["O", 0.3204, 0.5057, 0.3019], ["O", 0.0504, 0.0547, 0.6626], ["Al", 0.7097, 0.5518, 0.8379], ["O", 0.5297, 0.3075, 0.5667], ["Al", 0.7962, 0.643, 0.4623], ["Al", 0.1989, 0.6278, 0.818], ["O", 0.8433, 0.0958, 0.5342], ["O", 0.4779, 0.6267, 0.6884], ["Al", 0.9755, 0.3334, 0.2987], ["O", 0.7869, 0.8032, 0.6258], ["Al", 0.9838, 0.5967, 0.7222], ["Al", 0.1872, 0.4249, 0.7603], ["Al", 0.1367, 0.1872, 0.7113], ["Al", 0.6291, 0.7364, 0.8538], ["O", 0.5663, 0.905, 0.3033], ["Al", 0.1125, 0.4349, 0.64], ["Al", 0.3726, 0.4405, 0.8531], ["O", 0.3155, 0.4625, 0.4012], ["O", 0.4781, 0.0183, 0.5612], ["O", 0.0473, 0.5248, 0.6757], ["Al", 0.9683, 0.6493, 0.6114], ["Al", 0.2123, 0.1618, 0.8076], ["O", 0.1148, 0.9683, 0.8178], ["Al", 0.2089, 0.3522, 0.3393], ["O", 0.4167, 0.2708, 0.4364], ["Al", 0.4676, 0.4996, 0.2741], ["O", 0.7795, 0.2808, 0.5461], ["Al", 0.0351, 0.3675, 0.4306], ["O", 0.317, 0.7115, 0.3617], ["O", 0.3015, 0.0759, 0.519], ["O", 0.2213, 0.2121, 0.3707], ["O", 0.7944, 0.744, 0.8416], ["O", 0.978, 0.6998, 0.4817], ["Al", 0.5122, 0.5851, 0.7497], ["Al", 0.5747, 0.7532, 0.4783], ["O", 0.8412, 0.7679, 0.4059], ["Al", 0.6806, 0.1231, 0.7042], ["Al", 0.837, 0.193, 0.5878], ["Al", 0.7302, 0.233, 0.3727], ["Al", 0.0813, 0.6296, 0.5098], ["O", 0.3537, 0.0079, 0.4067], ["Al", 0.2621, 0.5076, 0.5219], ["O", 0.2942, 0.2621, 0.8622], ["O", 0.0839, 0.2605, 0.281], ["O", 0.0675, 0.3858, 0.361], ["O", 0.9845, 0.4691, 0.2631], ["O", 0.2958, 0.5545, 0.8689], ["O", 0.2836, 0.1687, 0.7379], ["O", 0.7841, 0.556, 0.5888], ["O", 0.6357, 0.0505, 0.3884], ["Al", 0.7144, 0.3956, 0.5509], ["Al", 0.9742, 0.087, 0.491], ["O", 0.5349, 0.0534, 0.8945], ["O", 0.6205, 0.0289, 0.7964], ["O", 0.5724, 0.6292, 0.3213], ["O", 0.0519, 0.0526, 0.5463], ["O", 0.2872, 0.6346, 0.7581], ["O", 0.5243, 0.5598, 0.5886], ["H", 0.1242, 0.2715, 0.2461], ["H", 0.2277, 0.6519, 0.3446], ["H", 0.933, 0.461, 0.2312], ["H", 0.5718, 0.6472, 0.2037], ["H", 0.8092, 0.9779, 0.8646], ["H", 0.5955, 0.916, 0.8967], ["H", 0.2753, 0.5619, 0.9061], ["H", 0.4747, 0.0687, 0.9177]]}, "structure_after_r2scan": {"lattice_angstrom": [[10.97, 0.0, 0.0], [-5.485, 9.5, 0.0], [0.0, 0.0, 25.101]], "sites_fractional": [["W", 0.181, 0.7164, 0.0579], ["S", 0.8475, 0.382, 0.9949], ["S", 0.8481, 0.3836, 0.1202], ["W", 0.3476, 0.0497, 0.0578], ["S", 0.0151, 0.7166, 0.9947], ["S", 0.014, 0.7159, 0.1201], ["W", 0.181, 0.2159, 0.0572], ["S", 0.8482, 0.8832, 0.9951], ["S", 0.8475, 0.8821, 0.1202], ["W", 0.3472, 0.5488, 0.0581], ["S", 0.0137, 0.2157, 0.995], ["S", 0.015, 0.2163, 0.1203], ["W", 0.5145, 0.8837, 0.0575], ["S", 0.1809, 0.5495, 0.9954], ["S", 0.1805, 0.5493, 0.1204], ["W", 0.5144, 0.3839, 0.0578], ["S", 0.1811, 0.0491, 0.9948], ["S", 0.1809, 0.0496, 0.1201], ["W", 0.6813, 0.716, 0.0574], ["S", 0.3477, 0.3835, 0.9949], ["S", 0.3464, 0.3815, 0.1201], ["W", 0.8478, 0.0493, 0.058], ["S", 0.5127, 0.7149, 0.9955], ["S", 0.5145, 0.7175, 0.1195], ["W", 0.6813, 0.2166, 0.058], ["S", 0.347, 0.8822, 0.9954], ["S", 0.3478, 0.8832, 0.1203], ["W", 0.8483, 0.5496, 0.057], ["S", 0.5148, 0.218, 0.9959], ["S", 0.5142, 0.2169, 0.1204], ["W", 0.0145, 0.8827, 0.0576], ["S", 0.6813, 0.5495, 0.9947], ["S", 0.683, 0.5499, 0.1195], ["W", 0.014, 0.3824, 0.0577], ["S", 0.6825, 0.051, 0.9959], ["S", 0.681, 0.0495, 0.1205], ["O", 0.2634, 0.5154, 0.5915], ["O", 0.8403, 0.0193, 0.4408], ["Hf", 0.7116, 0.0999, 0.4786], ["O", 0.5727, 0.7187, 0.4074], ["Al", 0.9091, 0.8619, 0.6733], ["Al", 0.4033, 0.1043, 0.4608], ["Al", 0.884, 0.418, 0.8183], ["O", 0.5522, 0.5578, 0.8666], ["O", 0.0929, 0.2479, 0.459], ["Al", 0.2761, 0.3017, 0.4397], ["Al", 0.8036, 0.1157, 0.7979], ["Al", 0.9204, 0.8999, 0.8028], ["O", 0.878, 0.0264, 0.8327], ["O", 0.2717, 0.2551, 0.6174], ["Al", 0.6412, 0.3649, 0.7558], ["O", 0.0353, 0.541, 0.5755], ["Al", 0.714, 0.6626, 0.5798], ["Al", 0.4352, 0.6264, 0.6229], ["O", 0.6115, 0.2788, 0.3677], ["O", 0.8716, 0.8768, 0.7386], ["Al", 0.7005, 0.6878, 0.3711], ["Hf", 0.423, 0.9092, 0.3526], ["O", 0.0514, 0.9833, 0.4532], ["Al", 0.4059, 0.3683, 0.5734], ["O", 0.946, 0.7147, 0.6801], ["O", 0.7193, 0.4548, 0.4886], ["Al", 0.428, 0.6072, 0.3615], ["O", 0.6659, 0.5289, 0.4078], ["Al", 0.7137, 0.9786, 0.336], ["Al", 0.425, 0.1105, 0.5748], ["O", 0.8037, 0.1676, 0.3194], ["Al", 0.4203, 0.8234, 0.5313], ["O", 0.1654, 0.3851, 0.6879], ["O", 0.8452, 0.2798, 0.4271], ["O", 0.5797, 0.2206, 0.71], ["O", 0.328, 0.9535, 0.7483], ["O", 0.3545, 0.4598, 0.7805], ["O", 0.8269, 0.5119, 0.8559], ["Al", 0.6086, 0.1559, 0.8434], ["Al", 0.9185, 0.9378, 0.4035], ["O", 0.655, 0.8795, 0.8943], ["O", 0.0676, 0.6957, 0.7815], ["Al", 0.3902, 0.0993, 0.7054], ["O", 0.5845, 0.1875, 0.467], ["O", 0.8284, 0.446, 0.7527], ["O", 0.5361, 0.9449, 0.6976], ["O", 0.57, 0.2743, 0.8143], ["O", 0.3945, 0.0408, 0.6395], ["O", 0.2449, 0.7863, 0.5145], ["O", 0.4579, 0.7902, 0.6006], ["Al", 0.5181, 0.9618, 0.6263], ["O", 0.0597, 0.4532, 0.8044], ["O", 0.3828, 0.026, 0.306], ["Al", 0.0902, 0.1532, 0.6017], ["O", 0.0538, 0.8035, 0.5851], ["Hf", 0.4446, 0.8426, 0.7657], ["O", 0.7113, 0.7021, 0.5074], ["O", 0.1211, 0.4939, 0.48], ["O", 0.0128, 0.2697, 0.6044], ["O", 0.3229, 0.3709, 0.5115], ["O", 0.4283, 0.32, 0.2885], ["O", 0.2971, 0.8134, 0.8321], ["Hf", 0.1081, 0.8933, 0.5171], ["O", 0.5562, 0.743, 0.7901], ["O", 0.1111, 0.2301, 0.7672], ["Hf", 0.3954, 0.1884, 0.3442], ["O", 0.5768, 0.8949, 0.4888], ["Al", 0.6129, 0.359, 0.4327], ["O", 0.6306, 0.5217, 0.767], ["O", 0.8319, 0.1773, 0.7345], ["Al", 0.1934, 0.8722, 0.7958], ["O", 0.4108, 0.6569, 0.5058], ["O", 0.5211, 0.5483, 0.2095], ["O", 0.8198, 0.9045, 0.3438], ["O", 0.7996, 0.2423, 0.8413], ["O", 0.7014, 0.1098, 0.6327], ["O", 0.325, 0.4984, 0.3029], ["O", 0.0417, 0.0587, 0.6627], ["Al", 0.7091, 0.5623, 0.8367], ["O", 0.5233, 0.2967, 0.5703], ["Al", 0.7988, 0.6303, 0.4614], ["Al", 0.1913, 0.6316, 0.8164], ["O", 0.8457, 0.091, 0.533], ["O", 0.4798, 0.6259, 0.6876], ["Al", 0.9684, 0.309, 0.3005], ["O", 0.7881, 0.8047, 0.6213], ["Al", 0.9705, 0.6027, 0.7242], ["Al", 0.1835, 0.4309, 0.7569], ["Al", 0.1634, 0.2163, 0.6999], ["Al", 0.628, 0.7442, 0.8531], ["O", 0.5517, 0.8808, 0.3068], ["Al", 0.1023, 0.4523, 0.6306], ["Al", 0.3689, 0.4452, 0.8506], ["O", 0.3203, 0.4536, 0.4019], ["O", 0.5023, 0.0092, 0.5568], ["O", 0.0311, 0.542, 0.6704], ["Al", 0.9739, 0.6373, 0.618], ["Al", 0.2166, 0.1718, 0.7995], ["O", 0.1132, 0.9766, 0.81], ["Al", 0.212, 0.3454, 0.3394], ["O", 0.4185, 0.2639, 0.4345], ["Al", 0.4695, 0.491, 0.2733], ["O", 0.7725, 0.2736, 0.5452], ["Al", 0.0314, 0.3557, 0.4308], ["O", 0.3182, 0.6945, 0.3686], ["O", 0.3084, 0.0663, 0.5205], ["O", 0.2208, 0.2023, 0.3701], ["O", 0.7944, 0.7529, 0.8406], ["O", 0.9793, 0.6852, 0.4849], ["Al", 0.5134, 0.589, 0.7495], ["Al", 0.5809, 0.738, 0.4764], ["O", 0.8586, 0.759, 0.4084], ["Al", 0.68, 0.1274, 0.7016], ["Al", 0.8358, 0.1898, 0.5854], ["Al", 0.7249, 0.2124, 0.3722], ["Al", 0.0858, 0.6197, 0.5124], ["O", 0.3451, 0.9913, 0.4086], ["Al", 0.2648, 0.4957, 0.5192], ["O", 0.2902, 0.2658, 0.8567], ["O", 0.0857, 0.2485, 0.2819], ["O", 0.0668, 0.3727, 0.3615], ["O", 0.9592, 0.439, 0.2677], ["O", 0.2905, 0.5581, 0.8665], ["O", 0.2957, 0.1804, 0.7305], ["O", 0.7884, 0.5479, 0.5907], ["O", 0.6258, 0.0312, 0.3906], ["Al", 0.7096, 0.3896, 0.5519], ["Al", 0.9777, 0.0795, 0.4908], ["O", 0.5238, 0.0567, 0.898], ["O", 0.609, 0.0211, 0.8003], ["O", 0.5783, 0.6167, 0.3205], ["O", 0.0557, 0.046, 0.5473], ["O", 0.2795, 0.6383, 0.7563], ["O", 0.5257, 0.5492, 0.589], ["H", 0.1202, 0.2513, 0.2465], ["H", 0.2225, 0.6243, 0.3601], ["H", 0.8943, 0.4275, 0.2401], ["H", 0.5691, 0.649, 0.2063], ["H", 0.8211, 0.9899, 0.8659], ["H", 0.5958, 0.9214, 0.899], ["H", 0.2754, 0.5698, 0.9037], ["H", 0.448, 0.0619, 0.9146]]}, "definitions": "The barrier for holes is the channel's valence edge less the insulator's, and that for electrons is the insulator's conduction edge less the channel's. By our own rule, the glass's valence edge passes over one filled level for every 20 anions, which in oxides usually puts it 0.2 to 0.7 eV under the highest, and with nitrogen can put it further. Its conduction edge passes over up to as many empty levels that are spread over fewer than ten atoms.", "run_times": ["r²SCAN and HSE06 on the channel in our DFT code, 2 runs (3 to 12 atoms): 22 to 28 s each on 16 vCPUs (AMD EPYC, Intel Xeon).", "melt, quench and vibrations of the glass with PET-MAD, 6 runs (120 atoms): 1,011 to 3,952 s each on 4 vCPUs (AMD EPYC, Intel Xeon).", "r²SCAN relaxation of the glass in our DFT code, 6 runs (120 atoms): 106 to 282 s each on 16 vCPUs (AMD EPYC, Intel Xeon).", "levels of the glass in our DFT code, once with HSE06 and twice with dielectric-dependent PBE0, 6 runs (120 atoms): 231 to 403 s each on 16 vCPUs (AMD EPYC, Intel Xeon).", "melt and quench of the film with PET-MAD, 16 runs (142 atoms): 1,057 to 2,315 s each on 4 vCPUs (AMD EPYC, Intel Xeon).", "relaxation of the sheet on the film with PET-MAD and D3, 16 runs (178 atoms): 296 to 749 s each on 4 vCPUs (AMD EPYC, Intel Xeon).", "r²SCAN+rVV10 relaxation of the stack in our DFT code, 16 runs (178 atoms): 71 to 181 s each on 16 vCPUs (AMD EPYC, Intel Xeon)."]}